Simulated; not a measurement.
{"formula": "ZrF4", "space_group": "P4_2/m", "property": "lattice thermal conductivity", "of": {"temperature_K": 600}, "method": {"name": "the phonons' Boltzmann equation with three-phonon, four-phonon and isotope scattering, and wave-like tunnelling between branches, on forces from r²SCAN", "program": "The DFT code, phono3py 4.13 and FourPhonon 1.3, with our own scripts for the force constants", "known_error": "In our test of r²SCAN near 300 K on 7 crystals with such strongly damped phonons, it was typically a factor of 1.4 from the measured value, and mostly too low."}, "notes": ["The conductivity is a mean over directions, for the perfect lattice as it is at 0 K, whether or not that survives to this temperature.", "The force constants were fitted to the forces in 36 randomly displaced supercells, with Born charges found by perturbation theory with r²SCAN.", "The strongest bonds set the cubic forces' share, which says little of a loosely held atom.", "The carriers' medians are weighted by the heat that each mode carries, and that of the free path needn't be the product of the other two. These medians follow whichever modes still carry the heat, so more scattering can raise them.", "Branches are counted from the lowest at each wavevector.", "The phonons' mesh has 125 wavevectors, and a listed mode's share of the heat is that of all its equivalent wavevectors together. The modes nearest Γ also stand for the longer waves that the mesh misses, so their shares, and those of the lowest frequencies, depend on the mesh.", "Tunnelling between branches is in the conductivity, and is left out of the shares of the heat and of the medians.", "An element's sites are numbered in the order in which the structure lists them.", "Wavevectors q are in the reciprocal axes of the conventional cell.", "The remaining notes are on the crystal's structure and ground state.", "The gap of a halide in r²SCAN is typically 25 to 35% too narrow, by our tests."], "caution": "Some of these results are doubtful; see the notes after them.", "values": {"conductivity_W_per_m_K": 2.7, "conductivity_by_axis_W_per_m_K": {"a": 2.4, "b": 2.4, "c": 3.2}, "isotopically_pure_conductivity_W_per_m_K": 2.7, "conductivity_in_100_nm_grains_W_per_m_K": 2.5, "conductivity_by_axis_within_one_100_nm_grain_W_per_m_K": {"a": 2.2, "b": 2.2, "c": 2.9}, "frequency_below_which_heat_is_carried_in_100_nm_grains_cm-1": {"50%": 76, "90%": 180}, "percent_of_heat_by_the_lowest_three_branches_in_100_nm_grains": 68, "lattice_thermal_diffusivity_mm2_per_s": 0.83, "isochoric_heat_capacity_MJ_per_m3_K": 3.24, "heat_carriers": {"median_free_path_nm": 9.9, "median_speed_km_per_s": 3.8, "median_lifetime_ps": 2.2, "percent_of_heat_capacity_that_carries_half_the_heat": 0.69}, "frequency_below_which_heat_is_carried_cm-1": {"50%": 73, "90%": 155}, "percent_of_heat_by_frequency_cm-1": {"0 to 50": 17, "50 to 100": 61, "100 to 150": 12, "150 to 200": 3, "200 to 250": 2, "250 to 300": 2, "over 300": 3}, "percent_of_heat_by_branch": {"1": 23, "2": 27, "3": 22, "4": 5, "5": 2, "6": 1, "7 to 120": 20}, "modes_that_carry_the_most_heat": [{"branch": 3, "at": "q = (1/5, 0, 1/5)", "equivalent_wavevectors": 8, "frequency_cm-1": 72, "speed_km_per_s": 6.2, "lifetime_ps": 2.9, "percent_of_heat": 5.6}, {"branch": 2, "at": "q = (1/5, 0, 1/5)", "equivalent_wavevectors": 8, "frequency_cm-1": 61, "speed_km_per_s": 5.5, "lifetime_ps": 3.1, "percent_of_heat": 4.7}, {"branch": 3, "at": "q = (1/5, 0, 0)", "equivalent_wavevectors": 4, "frequency_cm-1": 60, "speed_km_per_s": 6.5, "lifetime_ps": 3.3, "percent_of_heat": 4.1}, {"branch": 2, "at": "q = (1/5, 0, 0)", "equivalent_wavevectors": 4, "frequency_cm-1": 33, "speed_km_per_s": 3.9, "lifetime_ps": 8.7, "percent_of_heat": 3.9}, {"branch": 1, "at": "q = (1/5, 0, 1/5)", "equivalent_wavevectors": 8, "frequency_cm-1": 38, "speed_km_per_s": 3.5, "lifetime_ps": 5.8, "percent_of_heat": 3.7}, {"branch": 2, "at": "q = (1/5, 1/5, 1/5)", "equivalent_wavevectors": 8, "frequency_cm-1": 70, "speed_km_per_s": 5.4, "lifetime_ps": 2.7, "percent_of_heat": 3.5}, {"branch": 3, "at": "q = (0, 0, 1/5)", "equivalent_wavevectors": 2, "frequency_cm-1": 70, "speed_km_per_s": 7.7, "lifetime_ps": 4.0, "percent_of_heat": 3.5}, {"branch": 1, "at": "q = (1/5, 1/5, 1/5)", "equivalent_wavevectors": 8, "frequency_cm-1": 58, "speed_km_per_s": 4.3, "lifetime_ps": 3.5, "percent_of_heat": 3.0}], "heat_capacity_weighted_anharmonic_linewidth_percent_of_frequency": 6.0, "cubic_forces_at_classical_thermal_displacements_percent_of_harmonic": 22, "four_phonon_percent_of_heat_carrying_phonons_scattering": 11, "tunnelling_percent_of_conductivity": 37}, "structure": {"cell": {"a": 7.917, "c": 7.73}, "sites": [["Zr", "8k", 0.1804, 0.3173, 0.2301], ["F", "4i", 0, 0.5, 0.2982], ["F", "4j", 0.1646, 0.4617, 0], ["F", "4j", 0.2082, 0.1715, 0], ["F", "4j", 0.3188, 0.8046, 0], ["F", "8k", 0.0597, 0.7886, 0.1928], ["F", "8k", 0.2968, 0.5638, 0.2871]], "relaxed_in": "r²SCAN", "starting_structure": "a measured one from the Crystallography Open Database"}, "ground_state": {"method": "r²SCAN", "program": "dft", "energy_above_hull_meV_per_atom": 0, "magnetic_order": "none"}, "notes_on_the_results": {"notes": ["The conductivity would be 8% higher without four-phonon scattering, and unchanged in the relaxation-time approximation.", "Our own correction for the longest sound waves, which phono3py's mesh samples poorly, gives 10% of the conductivity.", "The grains' walls are taken to scatter every phonon. The conductivity in grains includes 0.99 W/(m K) of tunnelling, which was calculated again with the walls' scattering added to the modes' widths. The values by axis within one grain include tunnelling.", "Tunnelling isn't calculated again for the mean values without four-phonon scattering and with one isotope of each element, but is held at 0.99 W/(m K).", "By the fitted force constants, the lowest optical mode at Γ is 74 cm⁻¹, with 63% of its kinetic energy on Zr and 37% on F (12% on F5 and 12% on F6); and the lowest mode of the waves that double the cell, at Z, is 40 cm⁻¹, moving the atoms mostly perpendicular to c, with 52% of its kinetic energy on Zr and 48% on F (16% on F5 and 13% on F6). Under 40 cm⁻¹ the fit can be off by tens of cm⁻¹, and can hide a weak instability. A mode can be low because its atoms are heavy, so these shares needn't show which atom is held most loosely.", "At 600 K its phonons are strongly damped. Heat then also shifts their frequencies, which is left out, and can change the value by a third or more.", "A separate calculation of its harmonic spectrum, by frozen waves, found no imaginary mode at its own wavevectors."]}, "run_times": {"this_property": ["Drawing of randomly displaced supercells: 3 s on 4 vCPUs (AMD EPYC).", "r²SCAN single point, 40 runs: from 13 s (120 atoms, 4 k-points) to 42 s (200 atoms, 4 k-points) on 16 vCPUs (AMD EPYC), summing to 15 min.", "r²SCAN DFPT permittivity and Born charges with their ground state (40 atoms, 3×3×3 k-mesh, further k-points of its own for the field's response): 23 s on 16 vCPUs (AMD EPYC).", "phono3py and FourPhonon, phonon Boltzmann transport with three-phonon scattering and randomly sampled four-phonon processes, after a fit of force constants to given forces (40 atoms, 125 three-phonon q-points): 6.2 min on 16 vCPUs (AMD EPYC).", "Together these used 5.6 vCPU-hours."]}}